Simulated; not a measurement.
{"formula": "Ni5RuAl6", "space_group": "Cmmm", "property": "electric field gradients and quadrupole couplings", "method": {"name": "r²SCAN", "program": "our DFT code", "known_error": "In our tests on 74 crystals, 83 quadrupole couplings of various elements lay typically 10% from the measured ones, and within 25% four times in five, though small ones can be far off."}, "notes": ["The gradients are for atoms at rest. Vzz is the tensor's principal value of largest size. A coupling is the size of eQVzz/h, for the isotope's tabulated quadrupole moment Q (Stone, IAEA, INDC(NDS)-0833, 2021). A site's number counts its element's sites in the structure's order."], "caution": "Some of these results are doubtful; see the notes after them.", "structure": {"cell": {"a": 4.093, "b": 12.3, "c": 5.73}, "sites": [["Ni", "2a", 0, 0, 0], ["Ni", "4i", 0, 0.3314, 0], ["Ni", "4j", 0, 0.3332, 0.5], ["Ru", "2d", 0, 0, 0.5], ["Al", "4l", 0, 0.5, 0.2438], ["Al", "8n", 0, 0.1683, 0.2472]], "relaxed_in": "r²SCAN", "starting_structure": "a calculated one from the Alexandria database"}, "values": {"sites": {"Ni1": {"Vzz_1e21_V_per_m2": null}, "Ni2": {"Vzz_1e21_V_per_m2": 0.71, "asymmetry": 0.05, "isotope": "61Ni", "quadrupole_coupling_size_MHz": 2.79, "highest_NQR_line_MHz": 1.39}, "Ni3": {"Vzz_1e21_V_per_m2": null}, "Ru": {"Vzz_1e21_V_per_m2": -1.52, "asymmetry": 0.42, "isotope": "101Ru", "quadrupole_coupling_size_MHz": 16.9, "highest_NQR_line_MHz": 4.92}, "Al1": {"Vzz_1e21_V_per_m2": 0.94, "asymmetry": 0.94, "Vzz_axis": "along b", "isotope": "27Al", "quadrupole_coupling_size_MHz": 3.32, "highest_NQR_line_MHz": 0.887}, "Al2": {"Vzz_1e21_V_per_m2": -0.94, "asymmetry": 0.07, "Vzz_axis": "along its bonds to Ni and Ru", "isotope": "27Al", "quadrupole_coupling_size_MHz": 3.34, "highest_NQR_line_MHz": 1.0}}}, "ground_state": {"method": "r²SCAN", "program": "our DFT code", "energy_above_hull_meV_per_atom": 25, "magnetic_order": "none"}, "notes_on_the_results": {"notes": ["In 10²¹ V/m², Vzz comes out as −0.22 (asymmetry 0.84) at Ni1 and +0.14 (asymmetry 0.50) at Ni3. That isn't given as a value, since it changes much with the k-points.", "By Löwdin's projections, Al1's p orbital along the axis of Vzz holds 0.79 electrons, and the two across it 0.79 each on average; Al2's p orbital along the axis of Vzz holds 0.81 electrons, and the two across it 0.81 each on average. These counts move charge from anions to cations, so they compare only between sites with like neighbours, and to about 0.03 electron. In our tests an imbalance of under 0.2 electron followed the gradient poorly.", "The gradient at Ni2 is less sure than the known error says. In our repeats of gradients over 0.3 × 10²¹ V/m² that passed our other checks, our DFT code's and VASP's sizes differed by over a quarter at 17 of 48 sites of Ni and 12 of 44 of Ir, against 4% of all others.", "At Ni2 and Ru, a coarser mesh of k-points may change the gradient by up to a quarter, or by 0.04 × 10²¹ V/m² where it is small.", "Where the asymmetry is near 1, Vzz's sign and axis say little."]}, "run_times": {"this_property": ["Our DFT code, r²SCAN single point with electric field gradients (12 atoms, 1,344 k-points): 21 s on 16 vCPUs (AMD EPYC).", "Our DFT code, r²SCAN single point with electric field gradients (12 atoms, 576 k-points): 45 s on 4 vCPUs (AMD EPYC).", "Our DFT code, r²SCAN single point (12 atoms, 576 k-points): 47 s on 4 vCPUs (AMD EPYC).", "Together these used 12 vCPU-minutes."]}}